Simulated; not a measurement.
{"series": "CHCHC* → CHC* + CH* on Rh(111)", "what_changes": "the layer that covers the face", "about": "These values are gathered from the members' own records, and the series may have further members that aren't given here. A pair of members is compared in the methods that have both. The methods disagree on it if two put it in opposite orders, each by more than any stated margin, and it's otherwise too close to tell if one is within that margin. Signs are counted likewise. A percentage is null where the mean size is within the margin. Agreement between methods doesn't show that they're right.", "quantities": [{"quantity": "the top above the reactants, in eV", "methods_and_checks": ["Plane-wave PAW DFT. rev-vdW-DF2 made the structures and vibrations, from starts that learned potentials proposed, and r²SCAN+rVV10, optB88-vdW and RPBE are single points on those structures. optB88-vdW is close kin to rev-vdW-DF2, so their agreement shows little. RPBE has no dispersion, so it binds large fragments too weakly, to the slab and to each other. A star marks what is adsorbed. Energies are electronic, with no zero-point energy unless they say so. PET-MAD ran with D3 dispersion. A covered cell keeps its whole layer, and no barrier to getting through that is counted. Against 15 barriers of small molecules on Ru, Rh, Ir and NiAl, derived from measurements (three are those of functionals that match molecular beams, one of them RPBE), the mean absolute error was 0.41 eV (46% of the mean size) in rev-vdW-DF2, 0.50 (55%) in r²SCAN+rVV10, 0.35 (39%) in optB88-vdW and 0.16 (18%) in RPBE. On average rev-vdW-DF2 put the 7 from the gas 0.56 eV (77%) too low, the 5 splittings on the surface 0.29 eV (31%) too low and the 3 recombinations 0.28 eV (22%) too high. In rev-vdW-DF2, 29 differences between them of over 0.2 eV (0.87 on average) were 58% off, and 86% had the right sign. So rev-vdW-DF2 missed our pass mark (0.2 eV and 25%, with differences under 50% off and 85% right in sign). RPBE met it. Trends between faces are barely tested. No measured case had a halogen, a precursor or a large ligand, or was on Mo or a silicide. That check is of clean faces. Among spectators only two values were checked, water's binding among O on Ru and CO's barrier to burning among O on Rh (with 0.44 of a layer, against the measured 0.5), and the mean absolute error was 0.18 eV (20% of the mean size) in rev-vdW-DF2, 0.33 (37%) in r²SCAN+rVV10, 0.18 (21%) in optB88-vdW and 0.27 (30%) in RPBE. These are too few for a pass."], "members": [{"member": "none", "rev-vdW-DF2": 1.14, "r²SCAN+rVV10": 1.19, "optB88-vdW": 1.17, "RPBE": 1.18}, {"member": "I*, 4 in the cell, or 4.0 a nm²", "rev-vdW-DF2": 1.22, "r²SCAN+rVV10": 1.28, "optB88-vdW": 1.25, "RPBE": 1.24}, {"member": "N*, 4 in the cell, or 4.0 a nm²", "rev-vdW-DF2": 1.23, "r²SCAN+rVV10": 1.28, "optB88-vdW": 1.25, "RPBE": 1.25}, {"member": "O*, 8 in the cell, or 7.9 a nm²", "note": "Its own record lists doubts. ", "rev-vdW-DF2": 1.47, "r²SCAN+rVV10": 1.53, "optB88-vdW": 1.51, "RPBE": 1.53}], "agreement": {"margin": 0.05, "all methods but RPBE": {"on_each_member's_sign": {"agree": 4, "disagree": 0}, "on_each_pair's_order": {"agree": 5, "disagree": 0, "too_close_to_tell": 1}}, "all methods": {"on_each_member's_sign": {"agree": 4, "disagree": 0}, "on_each_pair's_order": {"agree": 5, "disagree": 0, "too_close_to_tell": 1}}, "r²SCAN+rVV10 against rev-vdW-DF2": {"on_each_member's_sign": {"agree": 4, "disagree": 0}, "on_each_pair's_order": {"agree": 5, "disagree": 0, "too_close_to_tell": 1}, "mean_difference": 0.055, "mean_absolute_difference_as_percent_of_the_mean_size": 4.3, "mean_absolute_difference_in_changes_between_members_as_percent_of_their_mean_size": 4.0}, "optB88-vdW against rev-vdW-DF2": {"on_each_member's_sign": {"agree": 4, "disagree": 0}, "on_each_pair's_order": {"agree": 5, "disagree": 0, "too_close_to_tell": 1}, "mean_difference": 0.03, "mean_absolute_difference_as_percent_of_the_mean_size": 2.4, "mean_absolute_difference_in_changes_between_members_as_percent_of_their_mean_size": 6.0}, "RPBE against rev-vdW-DF2": {"on_each_member's_sign": {"agree": 4, "disagree": 0}, "on_each_pair's_order": {"agree": 5, "disagree": 0, "too_close_to_tell": 1}, "mean_difference": 0.035, "mean_absolute_difference_as_percent_of_the_mean_size": 2.8, "mean_absolute_difference_in_changes_between_members_as_percent_of_their_mean_size": 14.0}}}]}